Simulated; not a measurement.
{"formula": "Ca2GeSe3", "space_group": "Immm", "property": "dielectric response", "method": {"name": "r²SCAN perturbation theory for the field, and r²SCAN+rVV10 finite displacements for the vibrations, at 0 K", "program": "dft", "known_error": "In our tests against measurements, in r²SCAN, electronic permittivities of main-group and closed-shell compounds were typically 4% too high (65 crystals)."}, "notes": ["The indices and the reflectance, at normal incidence, hold well below the gap and above the vibrations, and the polarisability is by Clausius and Mossotti's relation. A single permittivity is a mean over directions, and the single index and the reflectance follow from the mean electronic permittivity. The principal indices are listed lowest first, and the birefringence is their spread.", "Tensors have x along a and y in the plane of a and b, and a Born tensor is that of the atom at its site's listed position, with a row for each direction of the field. An element's sites are numbered in the structure's order.", "The listed frequencies are harmonic, at Γ and transverse, with each degenerate set given once, and a negative one is imaginary. Stability away from Γ wasn't calculated.", "The remaining notes are on the crystal's structure and ground state.", "The gap in r²SCAN+rVV10 is typically 20 to 30% too narrow, by our tests."], "values": {"static_permittivity": null, "electronic_permittivity": 9.3, "ionic_permittivity": null, "refractive_index": 3.05, "principal_refractive_indices": [2.704, 2.853, 3.528], "birefringence": 0.824, "reflectance_below_the_gap": 0.256, "electronic_polarisability_Å3_per_formula_unit": 26.0, "static_permittivity_tensor": null, "electronic_permittivity_tensor": [[8.14, 0, 0], [0, 12.4, 0], [0, 0, 7.31]], "born_charges_e": [{"site": "Ca", "mean": 2.28, "tensor": [[2.21, 0, 0], [0, 2.03, 0], [0, 0, 2.6]]}, {"site": "Ge", "mean": 4.77, "tensor": [[4.87, 0, 0], [0, 6.11, 0], [0, 0, 3.33]]}, {"site": "Se1", "mean": -3.53, "tensor": [[-2.21, 0, 0], [0, -6.1, 0], [0, 0, -2.29]]}, {"site": "Se2", "mean": -2.9, "tensor": [[-3.54, 0, 0], [0, -2.04, 0], [0, 0, -3.12]]}], "infrared_active_frequencies_cm-1": [-122, -53, 93, 112, 113, 141, 190, 201, 213], "permittivity_that_each_adds": null, "other_optical_frequencies_cm-1": [107, 117, 141, 172, 211, 222], "highest_polar_longitudinal_frequency_cm-1": 256}, "structure": {"cell": {"a": 4.121, "b": 5.812, "c": 12.395}, "sites": [["Ca", "4i", 0, 0, 0.3336], ["Ge", "2a", 0, 0, 0], ["Se", "2d", 0.5, 0, 0.5], ["Se", "4j", 0.5, 0, 0.1613]], "relaxed_in": "r²SCAN+rVV10", "starting_structure": "a calculated one from the Alexandria database"}, "ground_state": {"method": "r²SCAN+rVV10", "program": "dft", "energy_above_hull_meV_per_atom": 68, "magnetic_order": "none"}, "notes_on_the_results": {"notes": ["The static permittivity is too unsure to count as a result. A vibration at Γ is imaginary, at 122i cm⁻¹, so in r²SCAN+rVV10 the crystal would distort, unless zero-point motion or heat holds it. The ions' response holds only at a minimum. Moving the atoms along the vibration at 122i cm⁻¹ would lower the space group to Imm2. From the electrons and the real vibrations alone, the static permittivity would be 13.3 along a, 15.0 along b and 22.4 along c, with a mean of 16.9. That leaves out a polar vibration that came out imaginary or at zero, so a real crystal's value may be far higher for a field along that vibration's dipole.", "The lowest optical vibration's kinetic energy is 53% Ge and 47% Se, and the highest one's 72% Ca and 28% Se.", "By site, the lowest vibration's kinetic energy is 53% Ge and 47% Se1.", "The structure's symmetry forbids piezoelectricity."]}, "run_times": {"this_property": ["r²SCAN+rVV10 finite-difference Γ-point phonons with their ground state (6 atoms, 120 k-points): 35 s on 16 vCPUs (Intel Xeon).", "r²SCAN DFPT permittivity and Born charges with their ground state (6 atoms, 120 k-points, 540-point k-mesh for the density and further k-points of its own for the field's response): 34 s on 16 vCPUs (AMD EPYC).", "Together these used 18 vCPU-minutes."]}}